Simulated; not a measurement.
{"formula": "Ba6EuCl2F12", "space_group": "P-6", "property": "Mössbauer parameters", "of": {"nucleus": "151Eu"}, "method": {"name": "r²SCAN", "program": "dft", "known_error": "In our tests its isomer shifts missed 26 measured ones by 1.3 mm/s on average, of a range of 14."}, "notes": ["The parameters are for atoms at rest. Velocities are for the γ ray of 21.54 keV. The coupling is eQVzz, for the ground level's tabulated quadrupole moment Q of +903 mb (Stone, IAEA, INDC(NDS)-0833, 2021).", "The isomer shift is against EuF₃, from the density at the nucleus by a straight line that is fitted to the measured shifts of 26 sites. It spreads the shifts of Eu(II) about half as widely again as they are measured. For Eu(III) it has held only in oxides and a fluoride. Beside Cl and Br, r²SCAN left that ion partly divalent, and its shift 4 mm/s too low. We haven't compared this nucleus's calculated couplings with measured ones.", "Spin–orbit coupling is left out, which can move the gradients at and beside Eu. In our tests it moved some heavy elements' by next to nothing, and Bi's in Bi₂Se₃ by over half.", "The gradients are those of the magnetic state, whose order, uneven filling of the orbitals or slight distortion can give a site a gradient or an asymmetry that the structure's symmetry forbids.", "The line was fitted to shifts from −13.6 to +0.8 mm/s, so one outside that range may be further off.", "The remaining notes are on the crystal's structure and ground state.", "r²SCAN can make the volume of a compound of divalent Eu 5% too small.", "r²SCAN puts europium's filled 4f states too high, so the real gap may be much wider than r²SCAN's.", "r²SCAN can choose the wrong magnetic order, or give one to a crystal that really has none."], "caution": "The crystal's structure or ground state is in some doubt; see the notes after the results.", "structure": {"cell": {"a": 10.535, "c": 4.147}, "sites": [["Ba", "3j", 0.4047, 0.1091, 0], ["Ba", "3k", 0.1113, 0.714, 0.5], ["Eu", "1a", 0, 0, 0], ["Cl", "1c", "1/3", "2/3", 0], ["Cl", "1f", "2/3", "1/3", 0.5], ["F", "3j", 0.1183, 0.2625, 0], ["F", "3j", 0.4321, 0.3706, 0], ["F", "3k", 0.0505, 0.4349, 0.5], ["F", "3k", 0.2062, 0.1106, 0.5]], "relaxed_in": "r²SCAN", "starting_structure": "a calculated one from the Materials Project"}, "values": {"sites": {"Eu": {"isomer_shift_mm_per_s": -14.9, "quadrupole_coupling_mm_per_s": 13.64, "Vzz_1e21_V_per_m2": 10.9, "asymmetry": 0, "Vzz_axis": "along c"}}}, "ground_state": {"method": "r²SCAN", "program": "dft", "energy_above_hull_meV_per_atom": 9, "magnetic_order": "ferromagnetic", "kind_of_order_is_decided_in_this_method": false}, "notes_on_the_results": {"notes": ["No hyperfine field is given, since in our tests at Eu and Gd its contact part was 3 to 8 times the whole measured field.", "The remaining notes are on the crystal's structure and ground state.", "The magnetic order is undecided, since the lowest states are too close to rank with confidence."]}, "run_times": {"this_property": ["r²SCAN single point with electric field gradients (21 atoms, 144 k-points, spin-polarised): 44 s on 16 vCPUs (AMD EPYC)."]}}